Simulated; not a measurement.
{"formula": "MnSn4", "space_group": "I4/mmm", "property": "magnetic moments under pressure", "method": {"name": "r²SCAN, from cells of slightly less and more volume with the shape and atoms relaxed, at 0 K", "program": "dft", "known_error": "In our tests of r²SCAN on three strongly magnetic metals, the net moment's fall with pressure was within 12% of the measured one in two of them, but three times too small in YFe₂, and in 29 crystals whose d ln m/d ln V was 1 or more, another meta-GGA found no magnetic order in half, and typically differed by a factor of two in the rest."}, "notes": ["The values leave out spin–orbit coupling.", "The remaining notes are on the crystal's structure and ground state.", "r²SCAN puts grey tin, the reference for Sn, about 0.1 eV per atom too far below white tin, the metal (against the real difference in Mehl et al., arXiv:2010.07168). So a metal's formation energy can be about 0.1 eV too high for each Sn atom, as our fit to measured intermetallics also finds, with a wide scatter. That changes its energy above the hull only where elemental Sn is a competing phase.", "r²SCAN can give a metal moments that are too large, or that the real one lacks, and can choose the wrong order."], "structure": {"cell": {"a": 4.476, "c": 12.773}, "sites": [["Mn", "2a", 0, 0, 0], ["Sn", "8g", 0, 0.5, 0.1346]], "relaxed_in": "r²SCAN", "starting_structure": "a calculated one from the Alexandria database"}, "values": {"log_moment_slope_with_log_volume": 0.69, "hydrostatic_bulk_modulus_GPa": 51.7}, "ground_state": {"method": "r²SCAN", "program": "dft", "energy_above_hull_meV_per_atom": 70, "magnetic_order": "ferromagnetic"}, "notes_on_the_results": {"notes": ["With 2% less and more volume (steps of 0.02 in ln V), and the shape and atoms relaxed, in the same magnetic order, the pressure changes by +1.08 and −0.99 GPa, which is a bulk modulus of 51.7 GPa. Each 1% of volume changes a by 0.34% and c by 0.33%.", "The integral of the spin density's size, which is 0.89 μB per atom, changes by −1.41% when squeezed and by +1.34% when stretched, so d ln m/d ln V is 0.69. The net moment changes by −0.062 and +0.052 μB per formula unit."]}, "run_times": {"this_property": ["r²SCAN relaxation in a fixed cell, 7 runs (5 atoms, 800 k-points, spin-polarised): from 9 s (1 step) to 19 s (3 steps) on 16 vCPUs (AMD EPYC), summing to 84 s."]}}